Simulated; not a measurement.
{"formula": "Y3Pt4Ga2", "space_group": "C2/m", "property": "optical response and colour of a metal", "method": {"name": "r²SCAN", "program": "dft", "known_error": "In our tests on 21 metals, its reflectance near 633 nm missed the measured one by 4 percentage points in the median, but by 19 to 28 in copper, TiN and AuAl₂, and in an earlier test by 38 in VN."}, "notes": ["The spectrum is that of independent particles, without local fields or spin–orbit coupling. The free electrons' damping isn't calculated, but taken as 0.1 eV. The transitions between bands are smeared by 0.1 eV, and their lifetimes, which would smooth peaks and dips, are left out.", "A reflectance is a flat surface's at normal incidence, and the colour is that of its mirror reflection in daylight. They and ε are means over polarisations. The film is free-standing and has that mean ε, and the sunlight is AM1.5G. The sphere is far smaller than the wavelength, and a value for a range is a mean over photon energy.", "The lowest plasmon is taken as the first energy at which ε₁ rises through zero with an ε₂ under 2, or under 5 if that zero is sharp. The strongest peak of energy loss can lie far higher. Over 8 eV ε₁ often grazes zero, so the plasmon can be many eV wide, and another zero could have counted. Its energy hasn't been tested against measurement."], "values": {"unscreened_plasma_energy_of_free_electrons_eV": 3.92, "least_unscreened_plasma_energy_over_polarisations_eV": 2.9, "polarisation_of_plasmon_and_onset": "in the direction in which the crystal conducts best", "lowest_plasmon_eV": 13.34, "interband_onset_eV": null, "reflectance_percent": {"450 nm": 45, "550 nm": 47, "633 nm": 56, "650 nm": 57}, "permittivity_at_633_nm": {"ε1": -4.4, "ε2": 13}, "interband_ε2": {"0.5 eV": 78, "0.75 eV": 52, "1 eV": 37, "1.25 eV": 27, "1.5 eV": 20, "2 eV": 13, "3 eV": 11, "5 eV": 7.4}, "plasmonic_quality_−ε1/ε2_at_633_nm": 0.33, "colour_CIELAB": {"L*": 75, "a*": 4, "b*": 4, "C*": 6}, "sunlight_absorbed_by_an_opaque_piece_percent": 40, "daylight_through_a_10_nm_film_percent": 35, "width_of_hyperbolic_range_eV": 0.0, "absorption_of_a_small_sphere_in_water_um2_per_um3": {"400 to 700 nm": 20, "700 to 1350 nm": 5.4}, "mean_interband_ε2_from_800_to_2500_nm": 40}, "structure": {"cell": {"a": 10.621, "b": 4.315, "c": 8.6, "beta": 114.71}, "sites": [["Y", "2a", 0, 0, 0], ["Y", "4i", 0.3603, 0, 0.3067], ["Pt", "4i", 0.0844, 0, 0.4108], ["Pt", "4i", 0.2837, 0, 0.9271], ["Ga", "4i", 0.3398, 0, 0.6712]], "relaxed_in": "r²SCAN", "starting_structure": "a calculated one from the Alexandria database"}, "ground_state": {"method": "r²SCAN", "program": "dft", "energy_above_hull_meV_per_atom": 27, "magnetic_order": "none"}, "notes_on_the_results": {"notes": ["The free electrons' plasma energy is 3.92 eV (5.1 along b, 3.4 at 14° from c and 2.9 at 38° from a). The plasmon is given for light polarised in the direction in which the crystal conducts best. That polarisation's ε₁ first rises through zero at 2.91 eV, but with an ε₂ of 9.9 that is too damped to count as a plasmon. The lowest zero that is sharp, or has little loss, is the plasmon at 13.34 eV.", "For light polarised in the direction in which the crystal conducts best, the ε₂ of the transitions between bands is already over 1 at 0.3 eV, the lowest energy that is looked at, so no onset is given. A clear window, in which it stays under 1 just above the plasmon, is looked for only where the plasmon lies under 5 eV.", "At 633 nm, depending on the polarisation, the reflectance runs from 50 to 59%, a contrast of 9 points.", "The absorption of a small sphere of it in water has no strong, clear peak between 0.5 and 5 eV, but rises to 63 μm² per μm³ by 5 eV. The sphere's plasmon needs ε₁ near −3.5 and a small ε₂.", "From 3.15 eV to 4.04 eV, ε₁ is negative for one polarisation and positive for another, and that is the widest of several such stretches. But to count as hyperbolic it has to be larger in size than ε₂ in both, and no such range is 0.05 eV wide. Within that stretch it comes nearest at 3.40 eV, where ε is −1.9 + 12i at 52° from a and 1.2 + 10i along b."]}, "run_times": {"this_property": ["r²SCAN single point with independent-particle optics (9 atoms, 384 k-points, 96-point k-mesh for the optics, 154 bands, k·p interpolation between the k-points): 42 s on 16 vCPUs (AMD EPYC)."]}}